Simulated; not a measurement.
{"formula": "C14H20N2NaO2P", "space_group": "Cc", "property": "effective masses", "method": {"name": "r²SCAN+rVV10 without spin–orbit coupling or phonons, as the bare bands' conductivity masses, averaged over each edge's carriers at 300 K", "program": "The DFT code and BoltzTraP2 26.3.1"}, "notes": ["A carrier's mass is the harmonic mean over directions.", "The distance to the next band is the least at one k-point, among the states within 0.1 eV of the edge.", "Values are capped at 50 mₑ. A heavier mass is only rough, and the interpolation's noise can make it far too light.", "Coordinates of k are in the reciprocal axes of the conventional cell.", "The remaining notes are on the crystal's structure and ground state.", "The gap in r²SCAN+rVV10 is typically 20 to 30% too narrow, by our tests."], "caution": "Some of these results are doubtful; see the notes after them.", "structure": {"cell": {"a": 14.89, "b": 8.297, "c": 12.319, "beta": 95.03}, "sites": [["Na", "4a", 0.0089, 0.1687, -0.001], ["C", "4a", 0.0144, 0.3733, 0.3358], ["C", "4a", 0.0586, 0.4421, 0.5199], ["C", "4a", 0.0513, 0.297, 0.4436], ["C", "4a", 0.1833, 0.2361, 0.1635], ["C", "4a", 0.2354, 0.0766, 0.0235], ["C", "4a", 0.2291, 0.2971, 0.6991], ["C", "4a", 0.2266, 0.3535, 0.8065], ["C", "4a", 0.2668, 0.1456, 0.2086], ["C", "4a", 0.3147, 0.1156, 0.1055], ["C", "4a", 0.3012, 0.3315, 0.6395], ["C", "4a", 0.2963, 0.4447, 0.8563], ["C", "4a", 0.3724, 0.4257, 0.6873], ["C", "4a", 0.37, 0.4829, 0.7971], ["C", "4a", 0.449, -0.0045, 0.3747], ["P", "4a", 0.0098, 0.0789, 0.7311], ["O", "4a", 0.1615, 0.1743, 0.0542], ["O", "4a", 0.4923, 0.0575, 0.4754], ["N", "4a", 0.4484, 0.5297, 0.1405], ["N", "4a", 0.444, 0.4276, 0.3319], ["H", "4a", 0.0444, 0.4129, 0.6033], ["H", "4a", 0.0033, 0.2086, 0.4702], ["H", "4a", 0.0682, 0.435, 0.2973], ["H", "4a", 0.125, 0.4989, 0.5218], ["H", "4a", 0.1162, 0.2374, 0.4387], ["H", "4a", 0.1251, 0.216, 0.2098], ["H", "4a", 0.1733, 0.2251, 0.6637], ["H", "4a", 0.2164, 0.0507, 0.5282], ["H", "4a", 0.1691, 0.3236, 0.8511], ["H", "4a", 0.1964, 0.3657, 0.1586], ["H", "4a", 0.2466, 0.1061, 0.9394], ["H", "4a", 0.2484, 0.0308, 0.2443], ["H", "4a", 0.3035, 0.2867, 0.5569], ["H", "4a", 0.3066, 0.2161, 0.2699], ["H", "4a", 0.2951, 0.5142, 0.4398], ["H", "4a", 0.3489, 0.2253, 0.0816], ["H", "4a", 0.3637, 0.0177, 0.1136], ["H", "4a", 0.385, 0.062, 0.8903], ["H", "4a", 0.4356, 0.0974, 0.3198], ["H", "4a", 0.4818, 0.2131, 0.7785]], "relaxed_in": "r²SCAN+rVV10", "starting_structure": "a measured one from the Crystallography Open Database"}, "values": {"electron_mass_mₑ": 3.2, "electron_masses_by_direction_mₑ": {"along a": 1.4, "along b": 4.8, "normal to the ab plane": 32}, "electron_density_of_states_mass_mₑ": 4.6, "effective_density_of_conduction_states_at_300_K_per_cm3": 2.5e+20, "conduction_bottom_at": "zone-boundary point k = (1, 0, 0)", "distance_to_the_next_conduction_band_eV": 0.0, "hole_mass_mₑ": 8.9, "hole_masses_by_direction_mₑ": {"along a": 4.2, "along b": 10, "normal to the ab plane": "over 50"}, "hole_density_of_states_mass_mₑ": 14, "effective_density_of_valence_states_at_300_K_per_cm3": 1.4e+21, "valence_top_at": "zone-boundary point k = (1, 0, 0)", "distance_to_the_next_valence_band_eV": 0.0}, "ground_state": {"method": "r²SCAN+rVV10", "program": "dft", "energy_above_hull_meV_per_atom": 213, "magnetic_order": "none"}, "notes_on_the_results": {"notes": ["Holes, whose edge lies at the zone-boundary point k = (1, 0, 0): 4.22 mₑ along a, 10.2 along b and 500 normal to the ab plane, with a harmonic mean of 8.90. Their density-of-states mass, with all bands and valleys, is 14.4 mₑ. At the edge's own wavevector, the next band lies 0.02 eV lower. Among the states within 0.1 eV of the edge, that vertical distance falls to zero.", "The remaining notes are on the crystal's structure and ground state.", "Its volume ends 8% smaller than in the measured structure from which it began. The calculation leaves out thermal and zero-point expansion."], "on_the_method": {"known_error": "We have no test on bands as narrow as its electrons' and holes', whose masses depend strongly on the functional, and whose real carriers often hop as small polarons."}}, "run_times": {"this_property": ["r²SCAN+rVV10 single point with band energies, 6 runs (80 atoms, 18 k-points): from 25 s (bands at 24 k-points) to 3.2 min (bands at 180 k-points) on 16 vCPUs (AMD EPYC), summing to 13 min.", "BoltzTraP2, band interpolation and Boltzmann transport (80 atoms, 6 bands, 475 irreducible k-points): 10 s on 4 vCPUs (Intel Xeon).", "Together these used 3.4 vCPU-hours."]}}